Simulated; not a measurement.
{"formula": "Ni2HfGa", "space_group": "Fm-3m", "property": "formation and cohesive energy", "units": {"formation energy": "eV per atom", "cohesive energy": "eV per atom"}, "notes": ["The measured volume is a single paper's, mostly at room temperature, and other papers' can differ from it by 1 or 2%.", "These energies are for 0 K, without zero-point motion, and without spin–orbit coupling unless their method names it.", "The starting structure is a measured one from the Crystallography Open Database, with 4 atoms in the primitive cell.", "Each ground state has the lowest of a few collinear magnetic orders, which needn't be the real crystal's.", "A method without structure_from relaxed the crystal itself. Its time sums all of its runs on this crystal, with any search of magnetic orders. A method with structure_from starts from that ground state, whose runs its time leaves out, and so does one with relaxed_again_from, which then relaxes the crystal by its own method. Runs on elements and free atoms, which many crystals share, are mostly left out too. Machines differ, so like runs' times can differ severalfold. K-points are counted before symmetry."], "notes_on_several_methods": [{"methods": ["r²SCAN in our DFT code", "r²SCAN in VASP 6.6.1", "r²SCAN+rVV10", "r²SCAN+rVV10, corrected for spin–orbit coupling", "r²SCAN, corrected for spin–orbit coupling"], "note": "In tests, the formation energies of hafnium's oxides and nitrides differed by up to 0.07 eV per atom between programs that used the same functional."}, {"methods": ["B3LYP", "HSE06", "HSE06+D3", "HSEsol", "PBE0", "r²SCAN0", "r²SCANh", "HSE06, corrected for spin–orbit coupling"], "note": "Elemental Ni's magnetic order and energy are in doubt, since its d orbitals have several states. In our tests in HSE06, a ferromagnet of lower symmetry lay 0.05 eV per atom below the cubic one that was compared."}], "calculated": {"learned potentials": [{"method": "MACE-MPA-0 (a learned potential that was trained on PBE), at its own relaxed structure and not DFT's", "program": "UPET 0.3.1; MACE 0.3.16; ASE 3.30", "values": {"formation energy": -0.563}, "vCPU_hours": 0.53, "longest_run": "The learned potentials MACE-MPA-0, PET-MAD, PET-OMat and PET-OMATPES, relaxation in each (29 atoms): 50 s on 4 vCPUs (AMD EPYC)", "time_is_shared_with": ["PET-OMATPES", "PET-OMat"]}, {"method": "PET-OMat (a learned potential that was trained on PBE), at its own relaxed structure and not DFT's", "program": "UPET 0.3.1; MACE 0.3.16; ASE 3.30", "values": {"formation energy": -0.552}, "vCPU_hours": 0.53, "longest_run": "The learned potentials MACE-MPA-0, PET-MAD, PET-OMat and PET-OMATPES, relaxation in each (29 atoms): 50 s on 4 vCPUs (AMD EPYC)", "time_is_shared_with": ["PET-OMATPES", "MACE-MPA-0"]}, {"method": "PET-OMATPES (a learned potential that was trained on r²SCAN), at its own relaxed structure and not DFT's", "program": "UPET 0.3.1; MACE 0.3.16; ASE 3.30", "values": {"formation energy": -0.565}, "vCPU_hours": 0.53, "longest_run": "The learned potentials MACE-MPA-0, PET-MAD, PET-OMat and PET-OMATPES, relaxation in each (29 atoms): 50 s on 4 vCPUs (AMD EPYC)", "time_is_shared_with": ["PET-OMat", "MACE-MPA-0"]}], "the local density approximation": [{"method": "LDA", "program": "our DFT code", "notes": ["Its PAW files were made for PBE, and in tests two programs' LDA formation energies typically differed by 0.01 eV per atom, and by 0.02 in oxides."], "values": {"formation energy": -0.6}, "volume_above_measured_percent": -5.2, "magnetic_order": "none", "vCPU_hours": 0.17, "longest_run": "Our DFT code, LDA relaxation (4 atoms, 16×16×16 k-mesh, 4 steps): 19 s on 4 vCPUs (Intel Xeon)"}], "GGAs": [{"method": "AM05", "program": "VASP 6.6.1", "values": {"formation energy": -0.595}, "volume_above_measured_percent": -2.5, "magnetic_order": "none"}, {"method": "BLYP", "program": "our DFT code", "values": {"formation energy": -0.476}, "volume_above_measured_percent": 6.7, "magnetic_order": "none", "vCPU_hours": 0.16, "longest_run": "Our DFT code, BLYP single point (8 atoms, 256 k-points, spin-polarised, light settings): 13 s on 4 vCPUs (Intel Xeon)"}, {"method": "PBE", "program": "VASP 6.6.1", "values": {"formation energy": -0.549}, "volume_above_measured_percent": 2.1, "magnetic_order": "none"}, {"method": "PBE", "program": "our DFT code", "values": {"formation energy": -0.542}, "volume_above_measured_percent": 2.2, "magnetic_order": "none", "vCPU_hours": 0.17, "longest_run": "Our DFT code, PBE relaxation (4 atoms, 16×16×16 k-mesh, 4 steps): 20 s on 4 vCPUs (Intel Xeon)"}, {"method": "PBEsol", "program": "our DFT code", "values": {"formation energy": -0.579}, "volume_above_measured_percent": -2.1, "magnetic_order": "none", "vCPU_hours": 0.18, "longest_run": "Our DFT code, PBEsol single point (8 atoms, 432 k-points, spin-polarised, light settings): 21 s on 4 vCPUs (Intel Xeon)"}, {"method": "PBEsol", "program": "VASP 6.6.1", "values": {"formation energy": -0.587}, "volume_above_measured_percent": -2.2, "magnetic_order": "none"}, {"method": "revPBE", "program": "our DFT code", "values": {"formation energy": -0.528}, "volume_above_measured_percent": 4.1, "magnetic_order": "none", "vCPU_hours": 0.16, "longest_run": "Our DFT code, revPBE single point (8 atoms, 256 k-points, spin-polarised, light settings): 19 s on 4 vCPUs (Intel Xeon)"}, {"method": "RPBE", "program": "our DFT code", "values": {"formation energy": -0.522}, "volume_above_measured_percent": 4.8, "magnetic_order": "none", "vCPU_hours": 0.17, "longest_run": "Our DFT code, RPBE single point (8 atoms, 256 k-points, spin-polarised, light settings): 14 s on 4 vCPUs (Intel Xeon)"}], "GGAs with dispersion forces": [{"method": "BEEF-vdW", "program": "VASP 6.6.1", "values": {"formation energy": -0.538}, "volume_above_measured_percent": 3.2, "magnetic_order": "none"}, {"method": "optB86b-vdW", "program": "VASP 6.6.1", "values": {"formation energy": -0.568}, "volume_above_measured_percent": -0.4, "magnetic_order": "none"}, {"method": "optB88-vdW", "program": "VASP 6.6.1", "values": {"formation energy": -0.546}, "volume_above_measured_percent": 1.3, "magnetic_order": "none"}, {"method": "PBE+D3", "program": "our DFT code", "values": {"formation energy": -0.58}, "volume_above_measured_percent": -1.1, "magnetic_order": "none", "vCPU_hours": 0.15, "longest_run": "Our DFT code, PBE+D3 relaxation (4 atoms, 9×9×9 k-mesh, 4 steps): 15 s on 4 vCPUs (Intel Xeon)"}, {"method": "rev-vdW-DF2", "program": "VASP 6.6.1", "values": {"formation energy": -0.564}, "volume_above_measured_percent": 0.0, "magnetic_order": "none"}, {"method": "revPBE+D3", "program": "our DFT code", "values": {"formation energy": -0.592}, "volume_above_measured_percent": -2.1, "magnetic_order": "none", "vCPU_hours": 0.21, "longest_run": "Our DFT code, revPBE+D3 relaxation (4 atoms, 16×16×16 k-mesh, 4 steps): 28 s on 4 vCPUs (Intel Xeon)"}, {"method": "rVV10", "program": "VASP 6.6.1", "values": {"formation energy": -0.516}, "volume_above_measured_percent": 3.5, "magnetic_order": "none"}, {"method": "vdW-DF-cx", "program": "VASP 6.6.1", "values": {"formation energy": -0.583}, "volume_above_measured_percent": -1.7, "magnetic_order": "none"}, {"method": "vdW-DF2", "program": "VASP 6.6.1", "values": {"formation energy": -0.439}, "volume_above_measured_percent": 9.3, "magnetic_order": "none"}, {"method": "vdW-DF3-opt2", "program": "VASP 6.6.1", "values": {"formation energy": -0.567}, "volume_above_measured_percent": -0.3, "magnetic_order": "none"}, {"method": "BEEF-vdW, with its ensemble's spread", "program": "VASP 6.6.1", "relaxed_again_from": "r²SCAN", "uncertainty_of_the_calculation": {"formation energy": 0.05}, "values": {"formation energy": -0.538}}], "meta-GGAs": [{"method": "LAK", "program": "VASP 6.6.1", "values": {"formation energy": -0.471}, "volume_above_measured_percent": 3.0, "magnetic_order": "none"}, {"method": "MS2", "program": "VASP 6.6.1", "values": {"formation energy": -0.54}, "volume_above_measured_percent": -2.6, "magnetic_order": "none"}, {"method": "OFR2", "program": "VASP 6.6.1", "notes": ["In our tests this functional took one or more elements, which it isn't run on, to energies that seem too low by over 0.1 eV per atom. A compound could do the same."], "values": {"formation energy": -0.55}, "volume_above_measured_percent": -2.2, "magnetic_order": "none"}, {"method": "revTPSS", "program": "VASP 6.6.1", "notes": ["In our tests this functional took one or more elements, which it isn't run on, to energies that seem too low by over 0.1 eV per atom. A compound could do the same."], "values": {"formation energy": -0.591}, "volume_above_measured_percent": -2.6, "magnetic_order": "none"}, {"method": "r²SCAN", "program": "our DFT code", "values": {"formation energy": -0.554, "cohesive energy": 5.18}, "volume_above_measured_percent": -1.0, "magnetic_order": "none", "vCPU_hours": 0.23, "longest_run": "Our DFT code, r²SCAN single point (8 atoms, 256 k-points, spin-polarised, light settings): 27 s on 4 vCPUs (Intel Xeon)"}, {"method": "r²SCAN", "program": "VASP 6.6.1", "values": {"formation energy": -0.562, "cohesive energy": 5.19}, "volume_above_measured_percent": -1.4, "magnetic_order": "none"}, {"method": "r²SCAN", "program": "ABINIT 10.8.3", "values": {"formation energy": -0.567}, "volume_above_measured_percent": -1.0, "magnetic_order": "none"}, {"method": "r²SCAN+D3", "program": "our DFT code", "values": {"formation energy": -0.573}, "volume_above_measured_percent": -2.4, "magnetic_order": "none", "vCPU_hours": 0.24, "longest_run": "Our DFT code, r²SCAN+D3 single point (8 atoms, 432 k-points, spin-polarised, light settings): 30 s on 4 vCPUs (Intel Xeon)"}, {"method": "r²SCAN+D4", "program": "our DFT code", "values": {"formation energy": -0.553}, "volume_above_measured_percent": -1.7, "magnetic_order": "none", "vCPU_hours": 0.23, "longest_run": "Our DFT code, r²SCAN+D4 single point (8 atoms, 432 k-points, spin-polarised, light settings): 23 s on 4 vCPUs (Intel Xeon)"}, {"method": "r²SCAN+rVV10", "program": "our DFT code", "values": {"formation energy": -0.567, "cohesive energy": 5.45}, "volume_above_measured_percent": -2.1, "magnetic_order": "none", "vCPU_hours": 0.35, "longest_run": "Our DFT code, r²SCAN+rVV10 single point (8 atoms, 432 k-points, spin-polarised, light settings): 31 s on 4 vCPUs (Intel Xeon)"}, {"method": "r²SCAN-L", "program": "VASP 6.6.1", "notes": ["In our tests this functional took one or more elements, which it isn't run on, to energies that seem too low by over 0.1 eV per atom. A compound could do the same."], "values": {"formation energy": -0.511}, "volume_above_measured_percent": 0.5, "magnetic_order": "none"}, {"method": "r²SCAN+rVV10, corrected for spin–orbit coupling", "program": "our DFT code", "structure_from": "r²SCAN+rVV10", "spin_orbit_shift_from": {"formation energy": "r²SCAN+rVV10+SOC in our DFT code", "cohesive energy": "r²SCAN+rVV10+SOC in our DFT code"}, "values": {"formation energy": -0.57}, "vCPU_hours": 0.062, "longest_run": "Our DFT code, r²SCAN+rVV10+SOC single point with density of states (4 atoms, 14×14×14 k-mesh): 14 s on 16 vCPUs (Intel Xeon)"}, {"method": "r²SCAN, corrected for spin–orbit coupling", "program": "our DFT code", "structure_from": "r²SCAN", "spin_orbit_shift_from": {"formation energy": "r²SCAN+SOC in our DFT code", "cohesive energy": "r²SCAN+SOC in our DFT code"}, "values": {"formation energy": -0.556}, "vCPU_hours": 0.04, "longest_run": "Our DFT code, r²SCAN+SOC single point with density of states (4 atoms, 14×14×14 k-mesh): 9 s on 16 vCPUs (Intel Xeon)"}], "hybrid functionals": [{"method": "B3LYP", "program": "our DFT code", "values": {"formation energy": -0.548}, "volume_above_measured_percent": 3.4, "magnetic_order": "ferromagnetic, too faint to trust", "vCPU_hours": 3.1, "longest_run": "Our DFT code, B3LYP relaxation (4 atoms, 432 k-points, spin-polarised, 4 steps): 5.0 min on 16 vCPUs (Intel Xeon)"}, {"method": "HSE06", "program": "our DFT code", "values": {"formation energy": -0.576}, "volume_above_measured_percent": -0.2, "magnetic_order": "ferromagnetic", "vCPU_hours": 3.7, "longest_run": "Our DFT code, HSE06 relaxation (4 atoms, 432 k-points, spin-polarised, 4 steps): 6.2 min on 16 vCPUs (Intel Xeon)", "notes_on_the_results": {"notes": ["Its formation energy is from fcc Ni (space group Fm-3m, antiferromagnetic in the lowest state that our search found in HSE06, unlike the real metal), hcp Hf (space group P6_3/mmc) and α-Ga (space group Cmce)."]}}, {"method": "HSE06+D3", "program": "our DFT code", "values": {"formation energy": -0.656}, "volume_above_measured_percent": -4.4, "magnetic_order": "ferromagnetic", "vCPU_hours": 3.0, "longest_run": "Our DFT code, HSE06+D3 relaxation (4 atoms, 432 k-points, spin-polarised, 4 steps): 5.0 min on 16 vCPUs (Intel Xeon)"}, {"method": "HSEsol", "program": "our DFT code", "values": {"formation energy": -0.622}, "volume_above_measured_percent": -3.0, "magnetic_order": "ferromagnetic", "vCPU_hours": 3.8, "longest_run": "Our DFT code, HSEsol relaxation (4 atoms, 432 k-points, spin-polarised, 4 steps): 5.2 min on 16 vCPUs (Intel Xeon)"}, {"method": "PBE0", "program": "our DFT code", "values": {"formation energy": -0.58}, "volume_above_measured_percent": -0.3, "magnetic_order": "ferromagnetic, too faint to trust", "vCPU_hours": 4.5, "longest_run": "Our DFT code, PBE0 relaxation (4 atoms, 432 k-points, spin-polarised, 4 steps): 10 min on 16 vCPUs (Intel Xeon)", "notes_on_the_results": {"notes": ["Its formation energy is from fcc Ni (space group Fm-3m, antiferromagnetic in the lowest state that our search found in PBE0, unlike the real metal), hcp Hf (space group P6_3/mmc) and α-Ga (space group Cmce)."]}}, {"method": "r²SCAN0", "program": "our DFT code", "values": {"formation energy": -0.505}, "volume_above_measured_percent": -2.0, "magnetic_order": "ferromagnetic, too faint to trust", "vCPU_hours": 2.9, "longest_run": "Our DFT code, r²SCAN0 relaxation (4 atoms, 432 k-points, spin-polarised, 4 steps): 3.8 min on 16 vCPUs (Intel Xeon)", "notes_on_the_results": {"notes": ["Its formation energy is from fcc Ni (space group Fm-3m, antiferromagnetic in the lowest state that our search found in r²SCAN0, unlike the real metal), hcp Hf (space group P6_3/mmc) and α-Ga (space group Cmce)."]}}, {"method": "r²SCANh", "program": "our DFT code", "values": {"formation energy": -0.571}, "volume_above_measured_percent": -1.5, "magnetic_order": "ferromagnetic", "vCPU_hours": 3.3, "longest_run": "Our DFT code, r²SCANh relaxation (4 atoms, 432 k-points, spin-polarised, 3 steps): 6.3 min on 16 vCPUs (Intel Xeon)"}, {"method": "HSE06, corrected for spin–orbit coupling", "program": "our DFT code", "structure_from": "HSE06", "spin_orbit_shift_from": {"formation energy": "r²SCAN+SOC in our DFT code"}, "values": {"formation energy": -0.578}, "vCPU_hours": 0.031, "longest_run": "Our DFT code, r²SCAN+SOC single point with density of states (4 atoms, 14×14×14 k-mesh): 7 s on 16 vCPUs (AMD EPYC)", "notes_on_the_results": {"notes": ["Its formation energy is from fcc Ni (space group Fm-3m, antiferromagnetic in the lowest state that our search found in HSE06, unlike the real metal), hcp Hf (space group P6_3/mmc) and α-Ga (space group Cmce)."]}}], "the RPA": [{"method": "RPA", "program": "VASP 6.6.1", "structure_from": "r²SCAN", "uncertainty_of_the_calculation": {"formation energy": 0.04, "cohesive energy": 0.31}, "notes": ["The RPA's orbitals, r²SCAN's and not PBEsol's, were chosen here partly because they matched measured energies and volumes slightly better, in tests that may have included this crystal."], "values": {"formation energy": -0.55, "cohesive energy": 4.95}}]}, "without_a_value": [{"methods": ["SCAN in VASP"], "why": "Our set-up doesn't run it."}, {"methods": ["PBE+U in our DFT code"], "why": "Our set-up doesn't run it: PBE+U's Hubbard U and elements' energies were fitted to oxides, and don't hold in an alloy."}, {"methods": ["AFQMC on cohesion, on r²SCAN in our DFT code"], "why": "Our set-up doesn't run it: This set-up of AFQMC has no energy for a free atom of Ni."}, {"methods": ["diffusion Monte Carlo on cohesion, on r²SCAN in our DFT code"], "why": "Our set-up doesn't run it: This tool has no energy for a free atom of Hf."}]}